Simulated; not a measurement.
{"formula": "SnB4S7", "space_group": "Pmn2_1", "property": "surface energy and band edges", "of": {"face": "(1 0 0)", "termination": "half a plane of SnS, with BS2 at 1.70 Å beneath it as cut"}, "method": {"name": "r²SCAN on a slab, with HSE06 for the band edges that are marked so", "program": "dft", "known_error": "In our tests on ten faces, ionisation energies were on average 0.4 eV off in HSE06 and 0.8 in r²SCAN, and up to 1.1 and 1.7 too low (MgO), and seven faces' affinities 0.3 and 0.4 eV off on average, and up to 0.9 and 1.2; the surface energy is untested."}, "notes": ["The band edges are the crystal's own, and leave out the face's states in the gap.", "The cut leaves half of one plane on each side, and a face that ends in a whole plane can have very different values.", "The cut breaks 6.8 Sn–S (2.88 to 2.89 Å) and 3.4 B–S (1.96 Å) bonds per nm², for the two new faces together.", "The slab is bare and stoichiometric. A learned potential (PET-OMat) chose its cut and starting positions, from which r²SCAN relaxed it, with its middle held. A reconstruction may have been missed.", "The values leave out spin–orbit coupling.", "The remaining notes are on the crystal's structure and ground state.", "The gap in r²SCAN is typically 20 to 30% too narrow, by our tests."], "structure": {"cell": {"a": 13.354, "b": 5.501, "c": 5.324}, "sites": [["Sn", "2a", 0, 0.1231, 0], ["B", "4b", 0.1255, 0.6624, 0.2742], ["B", "4b", 0.2485, 0.1706, 0.2949], ["S", "2a", 0, 0.8109, 0.3895], ["S", "4b", 0.1277, 0.3321, 0.3823], ["S", "4b", 0.128, 0.7092, 0.9178], ["S", "4b", 0.2388, 0.8371, 0.4182]], "relaxed_in": "r²SCAN", "starting_structure": "a calculated one from the Alexandria database", "slab": {"atoms": 96, "thickness_A": 26.7, "surface_cell": {"a": 5.5, "b": 10.65, "gamma": 90.0}}}, "values": {"surface_energy_J_per_m2": 0.35, "ionisation_energy_eV": 5.54, "electron_affinity_eV": 3.03, "ionisation_energy_hse06_eV": 5.8, "electron_affinity_hse06_eV": 2.78, "gap_at_face_eV": 1.8, "empty_surface_states_below_conduction_bottom_eV": 0.71, "tensile_surface_stress_averaged_over_directions_N_per_m": 0.1, "outer_atoms_move_out_from_slab_middle_A": {"Sn": -0.02, "S": 0.11}}, "ground_state": {"method": "r²SCAN", "program": "dft", "energy_above_hull_meV_per_atom": 16, "magnetic_order": "none"}, "notes_on_the_results": {"notes": ["Another cut of this face gives 0.34 J/m², as the mean of its two sides."]}, "run_times": {"this_property": ["The learned potential PET-OMat, first guess at the structure, which DFT may not use (24 atoms): 10 s on 4 vCPUs (AMD EPYC).", "The learned potential PET-OMat, screening and relaxations of candidate slabs, 4 runs: from 91 s (at most 128 atoms, 1 face) to 6.2 min (at most 128 atoms, 13 faces) on 16 vCPUs (AMD EPYC), summing to 12 min.", "r²SCAN relaxation in a fixed cell, 8 runs (cell with vacuum): from 18 s (48 atoms, 6 k-points, 5 steps) to 76 s (120 atoms, 4 k-points, 7 steps) on 16 vCPUs (AMD EPYC), summing to 4.7 min.", "r²SCAN single point, 11 runs (cell with vacuum): from 8 s (24 atoms, 16 k-points) to 54 s (120 atoms, 8 k-points) on 16 vCPUs (AMD EPYC), summing to 4.3 min.", "r²SCAN single point, 6 runs: from 14 s (24 atoms, 9 k-points, cell with vacuum) to 23 s (48 atoms, 16 k-points) on 4 vCPUs (AMD EPYC), summing to 1.8 min.", "r²SCAN single point with band energies, 4 runs (cell with vacuum): from 39 s (72 atoms, 8 k-points, bands at 18 k-points) to 2.6 min (120 atoms, 8 k-points, bands at 18 k-points) on 16 vCPUs (AMD EPYC), summing to 6.0 min.", "r²SCAN single point with band energies, 2 runs (24 atoms, bands at 1 k-point): 11 s (18 k-points) and 13 s (24 k-points) on 4 vCPUs (AMD EPYC).", "HSE06 single point with band energies (24 atoms, 24 k-points, bands at 1 k-point): 23 s on 16 vCPUs (AMD EPYC).", "HSE06 single point, 4 runs (cell with vacuum): from 27 s (24 atoms, 9 k-points) to 1.9 min (72 atoms, 3 k-points) on 16 vCPUs (AMD EPYC), summing to 4.5 min.", "Together these used 8.6 vCPU-hours.", "These runs were for 4 cuts of its faces together."]}}